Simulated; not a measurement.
{"formula": "Ba2GaSiP", "space_group": "P2_1/m", "property": "band gap under pressure", "method": {"name": "r²SCAN+rVV10, from cells of slightly less and more volume with the shape and atoms relaxed, at 0 K", "program": "dft", "known_error": "In our tests of r²SCAN on nine mostly stiff crystals without moments, the gap's dE/d ln V was on average 1.0 eV from the measured one and its dE/dP 7 meV per GPa, though a soft crystal's error per GPa can be many times that."}, "caution": "Some of these results are doubtful; see the notes after them.", "structure": {"cell": {"a": 7.799, "b": 4.313, "c": 9.863, "beta": 107.32}, "sites": [["Ba", "2e", 0.1968, 0.25, 0.4087], ["Ba", "2e", 0.2316, 0.25, 0.9568], ["Ga", "2e", 0.5155, 0.25, 0.7391], ["Si", "2e", 0.6541, 0.25, 0.2982], ["P", "2e", 0.8226, 0.25, 0.8246]], "relaxed_in": "r²SCAN+rVV10", "starting_structure": "a calculated one from the Alexandria database"}, "values": {"gap_slope_with_pressure_meV_per_GPa": -19.9, "gap_slope_with_log_volume_eV": 0.65, "least_direct_gap_slope_with_log_volume_eV": 1.81, "hydrostatic_bulk_modulus_GPa": 32.5}, "ground_state": {"method": "r²SCAN+rVV10", "program": "dft", "energy_above_hull_meV_per_atom": 96, "band_gap_eV": 0.12, "magnetic_order": "none"}, "notes_on_the_results": {"notes": ["With 1% less and more volume (steps of 0.01 in ln V), and the shape and atoms relaxed, the pressure changes by +0.33 and −0.32 GPa, which is a bulk modulus of 32.5 GPa. Each 1% of volume changes a by 0.53%, b by 0.23% and c by 0.23%, and the angles too.", "The r²SCAN+rVV10 gap changes by −6 meV when squeezed and by +7 meV when stretched, so dE/d ln V is 0.65 eV and dE/dP is −19.9 meV per GPa.", "The least direct gap changes by −18 meV when squeezed and by +18 meV when stretched, so its dE/d ln V is 1.81 eV and its dE/dP is −55.7 meV per GPa.", "A slope of under 1 eV in the volume is within the method's error, so even its sign is unsure.", "The remaining notes are on the crystal's structure and ground state.", "In r²SCAN+rVV10, a gap as narrow as this crystal's is often half the real one, or less."]}, "run_times": {"this_property": ["r²SCAN+rVV10 relaxation in a fixed cell, 9 runs (10 atoms, 120 k-points): from 7 s (3 steps) to 19 s (5 steps) on 16 vCPUs (AMD EPYC), summing to 1.8 min.", "r²SCAN+rVV10 single point with band energies, 3 runs (10 atoms, 72 k-points): from 9 s to 11 s (both of those: bands at 138 k-points) on 16 vCPUs (AMD EPYC), summing to 31 s.", "Together these used 38 vCPU-minutes."]}}